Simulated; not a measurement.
{"formula": "Sc4CoIn", "space_group": "Immm", "property": "altermagnetism and spin splitting", "method": {"name": "r²SCAN", "program": "dft", "known_error": "Its classing of a given order agreed with a second analysis for all 137 antiferromagnets in our tests, so it is as sure as the calculated order and structure."}, "notes": ["These values belong to the calculated collinear order, which may well not be the real one, and another order would have others.", "The remaining notes are on the crystal's structure and ground state.", "r²SCAN puts the magnetic metals Cr, Fe and Co too low in energy beside many of their compounds, so one that has been made can seem unstable, most of all where that element is among its competing phases."], "caution": "The crystal's structure or ground state is in some doubt; see the notes after the results.", "structure": {"cell": {"a": 5.353, "b": 6.683, "c": 14.28}, "sites": [["Sc", "4g", 0, 0.2888, 0], ["Sc", "4i", 0, 0, 0.1749], ["Sc", "8l", 0, 0.2589, 0.3829], ["Co", "4e", 0.2598, 0, 0], ["In", "4j", 0.5, 0, 0.3051]], "relaxed_in": "r²SCAN", "starting_structure": "a calculated one from the Alexandria database"}, "values": {"is_altermagnet": false, "largest_spin_moment_within_a_sphere_μB": 0.21}, "ground_state": {"method": "r²SCAN", "program": "dft", "energy_above_hull_meV_per_atom": 18, "magnetic_order": "antiferromagnetic"}, "notes_on_the_results": {"notes": ["In the calculated order, spins are parallel out to 2.57 Å, and opposed in all of the Co–Sc3 pairs at 2.65 Å and in all of the Co–Co pairs at 2.78 Å. An element's sites are numbered as they come in the structure. The real crystal's pattern can be another.", "It isn't an altermagnet, since a translation takes one spin's atoms to the other's, which makes the two spins' bands the same at every k-point. None of the orders that were searched is one.", "The remaining notes are on the crystal's structure and ground state.", "The crystal's relaxation began in space group C2/c with 12 atoms in the primitive cell, and ended within 0.03 Å of the higher symmetry of space group Immm.", "DFT often gives a metal weak moments that the real one lacks, so this one's may not be real.", "Against the structure on which the magnetic orders were first compared, the lowest one's relaxation strains the crystal by up to 16.1% and shifts atoms by up to 0.60 Å."]}}